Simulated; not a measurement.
{"formula": "C17H16O2", "space_group": "P2_1", "property": "electric field gradients and quadrupole couplings", "method": {"name": "r²SCAN+rVV10", "program": "dft", "known_error": "In our tests on 74 crystals, 83 quadrupole couplings of various elements lay typically 10% from the measured ones, and within 25% four times in five, though small ones can be far off."}, "notes": ["The gradients are for atoms at rest. Vzz is the tensor's principal value of largest size. A coupling is the size of eQVzz/h, for the isotope's tabulated quadrupole moment Q (Stone, IAEA, INDC(NDS)-0833, 2021). A site's number counts its element's sites in the structure's order.", "Our tests had no ²H. Where water or a CH₃, NH₃ or NH₄ group turns, a measured coupling is an average, and can be far smaller.", "The remaining notes are on the crystal's structure and ground state.", "In a crystal of molecules, the gap in r²SCAN+rVV10 was typically 35 to 45% narrower than by G₀W₀ in our tests."], "caution": "Some of these results are doubtful; see the notes after them.", "structure": {"cell": {"a": 6.077, "b": 6.6, "c": 15.428, "beta": 96.06}, "sites": [["C", "2a", -0.0171, -0.0165, 0.443], ["C", "2a", 0.0029, 0.069, 0.7533], ["C", "2a", 0.0104, 0.2408, 0.8185], ["C", "2a", 0.0474, 0.581, 0.6373], ["C", "2a", 0.0876, 0.5165, 0.9551], ["C", "2a", 0.1127, 0.0172, 0.0989], ["C", "2a", 0.1528, 0.8806, 0.1676], ["C", "2a", 0.1884, 0.4763, 0.504], ["C", "2a", 0.2104, 0.2422, 0.872], ["C", "2a", 0.2499, 0.6706, 0.6664], ["C", "2a", 0.2526, 0.3793, 0.9404], ["C", "2a", 0.2486, 0, 0.7561], ["C", "2a", 0.288, 0.7695, 0.7544], ["C", "2a", 0.3564, 0.0873, 0.8422], ["C", "2a", 0.3906, 0.5658, 0.532], ["C", "2a", 0.3572, 0.1109, 0.684], ["C", "2a", 0.4211, 0.661, 0.6127], ["H", "2a", 0.0585, 0.6211, 0.3126], ["H", "2a", 0.0852, 0.0866, 0.3209], ["H", "2a", 0.1154, 0.6251, 0.0078], ["H", "2a", 0.1642, 0.3994, 0.4417], ["H", "2a", 0.1394, 0.9104, 0.464], ["H", "2a", 0.1842, 0.6985, 0.7992], ["H", "2a", 0.2379, 0.1283, 0.0875], ["H", "2a", 0.243, 0.459, 0.1862], ["H", "2a", 0.3084, 0.8848, 0.2091], ["H", "2a", 0.2748, 0.0671, 0.6205], ["H", "2a", 0.3411, 0.275, 0.6898], ["H", "2a", 0.4097, 0.3788, 0.9809], ["H", "2a", 0.42, 0.2279, 0.3646], ["H", "2a", 0.4609, 0.746, 0.7802], ["H", "2a", 0.5247, 0.5614, 0.4911], ["H", "2a", 0.4676, 0.572, 0.3137], ["O", "2a", 0.1318, 0.4071, 0.2218], ["O", "2a", 0.4604, 0.5409, 0.1226]], "relaxed_in": "r²SCAN+rVV10", "starting_structure": "a measured one from the Crystallography Open Database"}, "values": {"sites": {"C1": {"Vzz_1e21_V_per_m2": 3.05, "asymmetry": 0.12}, "C2": {"Vzz_1e21_V_per_m2": 3.1, "asymmetry": 0.31}, "C3": {"Vzz_1e21_V_per_m2": 3.32, "asymmetry": 0.28}, "C4": {"Vzz_1e21_V_per_m2": 2.85, "asymmetry": 0.12}, "C5": {"Vzz_1e21_V_per_m2": 3.19, "asymmetry": 0.06}, "C6": {"Vzz_1e21_V_per_m2": 3.59, "asymmetry": 0.03}, "C7": {"Vzz_1e21_V_per_m2": 2.77, "asymmetry": 0.12}, "C8": {"Vzz_1e21_V_per_m2": 2.9, "asymmetry": 0.14}, "C9": {"Vzz_1e21_V_per_m2": 2.5, "asymmetry": 0.34}, "C10": {"Vzz_1e21_V_per_m2": 2.95, "asymmetry": 0.3}, "C11": {"Vzz_1e21_V_per_m2": 3.48, "asymmetry": 0.08}, "C12": {"Vzz_1e21_V_per_m2": 0.107, "asymmetry": 0.86}, "C13": {"Vzz_1e21_V_per_m2": -1.17, "asymmetry": 0.77}, "C14": {"Vzz_1e21_V_per_m2": 5.24, "asymmetry": 0.2}, "C15": {"Vzz_1e21_V_per_m2": 3.06, "asymmetry": 0.14}, "C16": {"Vzz_1e21_V_per_m2": 1.12, "asymmetry": 0.16}, "C17": {"Vzz_1e21_V_per_m2": 2.76, "asymmetry": 0.21}, "H1": {"Vzz_1e21_V_per_m2": 2.57, "asymmetry": 0.05, "isotope": "2H", "quadrupole_coupling_size_MHz": 0.178, "highest_NQR_line_MHz": 0.136}, "H2": {"Vzz_1e21_V_per_m2": 2.86, "asymmetry": 0.06, "isotope": "2H", "quadrupole_coupling_size_MHz": 0.198, "highest_NQR_line_MHz": 0.151}, "H3": {"Vzz_1e21_V_per_m2": 2.86, "asymmetry": 0.05, "isotope": "2H", "quadrupole_coupling_size_MHz": 0.198, "highest_NQR_line_MHz": 0.15}, "H4": {"Vzz_1e21_V_per_m2": 2.9, "asymmetry": 0.06, "isotope": "2H", "quadrupole_coupling_size_MHz": 0.2, "highest_NQR_line_MHz": 0.153}, "H5": {"Vzz_1e21_V_per_m2": 2.86, "asymmetry": 0.05, "isotope": "2H", "quadrupole_coupling_size_MHz": 0.198, "highest_NQR_line_MHz": 0.151}, "H6": {"Vzz_1e21_V_per_m2": 2.73, "asymmetry": 0.05, "isotope": "2H", "quadrupole_coupling_size_MHz": 0.189, "highest_NQR_line_MHz": 0.144}, "H7": {"Vzz_1e21_V_per_m2": 2.85, "asymmetry": 0.05, "isotope": "2H", "quadrupole_coupling_size_MHz": 0.197, "highest_NQR_line_MHz": 0.151}, "H8": {"Vzz_1e21_V_per_m2": 3.52, "asymmetry": 0.16, "isotope": "2H", "quadrupole_coupling_size_MHz": 0.243, "highest_NQR_line_MHz": 0.192}, "H9": {"Vzz_1e21_V_per_m2": 2.87, "asymmetry": 0.06, "isotope": "2H", "quadrupole_coupling_size_MHz": 0.198, "highest_NQR_line_MHz": 0.152}, "H10": {"Vzz_1e21_V_per_m2": 2.8, "asymmetry": 0.04, "isotope": "2H", "quadrupole_coupling_size_MHz": 0.193, "highest_NQR_line_MHz": 0.147}, "H11": {"Vzz_1e21_V_per_m2": 2.75, "asymmetry": 0.03, "isotope": "2H", "quadrupole_coupling_size_MHz": 0.19, "highest_NQR_line_MHz": 0.144}, "H12": {"Vzz_1e21_V_per_m2": 2.85, "asymmetry": 0.02, "isotope": "2H", "quadrupole_coupling_size_MHz": 0.197, "highest_NQR_line_MHz": 0.149}, "H13": {"Vzz_1e21_V_per_m2": 2.85, "asymmetry": 0.06, "isotope": "2H", "quadrupole_coupling_size_MHz": 0.197, "highest_NQR_line_MHz": 0.15}, "H14": {"Vzz_1e21_V_per_m2": 2.71, "asymmetry": 0.04, "isotope": "2H", "quadrupole_coupling_size_MHz": 0.188, "highest_NQR_line_MHz": 0.142}, "H15": {"Vzz_1e21_V_per_m2": 2.91, "asymmetry": 0.06, "isotope": "2H", "quadrupole_coupling_size_MHz": 0.201, "highest_NQR_line_MHz": 0.154}, "H16": {"Vzz_1e21_V_per_m2": 2.78, "asymmetry": 0.02, "isotope": "2H", "quadrupole_coupling_size_MHz": 0.192, "highest_NQR_line_MHz": 0.145}, "O1": {"Vzz_1e21_V_per_m2": 16.7, "asymmetry": 0.98, "isotope": "17O", "quadrupole_coupling_size_MHz": 10.3, "highest_NQR_line_MHz": 2.75}, "O2": {"Vzz_1e21_V_per_m2": -15.9, "asymmetry": 0.14, "Vzz_axis": "at 89° to its shortest bond (to C)", "isotope": "17O", "quadrupole_coupling_size_MHz": 9.83, "highest_NQR_line_MHz": 2.94}}}, "ground_state": {"method": "r²SCAN+rVV10", "program": "dft", "energy_above_hull_meV_per_atom": 160, "magnetic_order": "none"}, "notes_on_the_results": {"notes": ["By Löwdin's projections, O1's p orbital along the axis of Vzz holds 1.31 electrons, and the two across it 1.80 each on average; O2's p orbital along the axis of Vzz holds 1.83 electrons, and the two across it 1.46 each on average. These counts move charge from anions to cations, so they compare only between sites with like neighbours, and to about 0.03 electron. In our tests such counts followed large changes of a gradient, but not always those of about 10%.", "Where the asymmetry is near 1, Vzz's sign and axis say little."]}, "run_times": {"this_property": ["r²SCAN+rVV10 single point with electric field gradients (70 atoms, 60 k-points): 45 s on 16 vCPUs (Intel Xeon).", "r²SCAN+rVV10 single point (70 atoms, 60 k-points): 73 s on 16 vCPUs (Intel Xeon).", "Together these used 31 vCPU-minutes."]}}